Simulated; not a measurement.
{"formula": "Mg2Si", "space_group": "Fm-3m", "property": "point defect", "of": {"defect": "Al on Si's site"}, "method": {"name": "DD-RSH-CAM supercell at one k-point, with the atoms relaxed from where r²SCAN left them after a search in PBEsol, and corrected for its size, with r²SCAN's changes of energy in a larger supercell of 108 atoms", "program": "VASP 6.6.1, with our DFT code for the band gap and the permittivities, and pydefect 0.10.1 for the correction", "known_error": "Four deep acceptors' levels were 0.4 to 1.2 eV deeper than measured; those tests had no larger supercell and no relaxation in the hybrid."}, "notes": ["VASP then relaxed the perfect cell and five of the defect's structures in DD-RSH-CAM, on the same lattice. The perfect cell's atoms hardly moved. The valence-band top is the perfect cell's highest level, moved by r²SCAN's step from its k-point to the true top, and the gap of 0.5 eV is DD-RSH-CAM's by our DFT code. DD-RSH-CAM's share of exact exchange falls from 100% at short range to 8% at long range, which is the inverse of the crystal's electronic permittivity, and is half way between at 0.4 Å.", "Only the nearest neighbours are listed, so longer bonds may be left out."], "caution": "Some of these results are doubtful; see the notes after them.", "values": {"host_band_gap_eV": 0.54, "stable_charges": [0, -1], "transition_levels": [{"charges": "0/-1", "above_valence_band_eV": null, "below_conduction_band_eV": null}]}, "structure": {"cell": {"a": 6.338}, "sites": [["Mg", "8c", 0.25, 0.25, 0.25], ["Si", "4a", 0, 0, 0]], "relaxed_in": "r²SCAN", "starting_structure": "a measured one from the Crystallography Open Database"}, "ground_state": {"method": "r²SCAN", "program": "our DFT code", "energy_above_hull_meV_per_atom": 0, "magnetic_order": "none"}, "notes_on_the_results": {"notes": ["Charges from +3 to −1 were calculated, in a supercell of 48 atoms whose images lie 11.0 Å apart. There, at one mean-value k-point, away from Γ, VASP relaxed 14 defect structures with PBEsol, and then, with r²SCAN, the best at each charge that the defect held. A relaxation stops, often at its first step in the second functional, once it is predicted to gain under 4 meV more in the first or 8 meV in the second, and that gain is counted. One that runs out of steps may have up to 50 meV left. The size correction (after Kumagai and Oba) uses a static permittivity of 19.7.", "A carrier is widely spread in the hybrid. In so small a cell its exchange with itself and the size correction then make its level too deep, so that isn't settled. In our tests such acceptors came out 0.15 to 0.35 eV deeper than measured.", "With r²SCAN, VASP also relaxed the states that are stable or nearly so in a larger supercell, of 108 atoms whose images lie 14.2 Å apart, and corrected them likewise. That changed their energies by −0.20 eV at +1, −0.14 eV at 0 and +0.02 eV at −1. DD-RSH-CAM wasn't run in that cell, and its energies at those charges are given the same changes.", "As the Fermi level rises through the gap, the defect's charge goes from 0 to −1. (0/−1) isn't settled, and came out 0.23 eV above the valence-band top and 0.31 eV below the conduction-band bottom. No positive state was found to be stable in the gap (though the crossing (+1/0) lies only 0.01 eV inside the valence band).", "Counting from the valence-band top, the study from r²SCAN's energies, in HSE06's gap of 0.6 eV, has (0/−1) at 0.11 eV. That puts (0/−1) 0.45 eV below HSE06's conduction-band bottom.", "At a charge of −1, it has 8 Mg at 2.76 Å, where Si had 8 Mg at 2.74 Å. At a charge of 0, with one unpaired electron and 59% of the atoms' spin on one Al and three Si, it has 8 Mg at 2.78 Å, where Si had 8 Mg at 2.74 Å.", "The defect's own relaxation in DD-RSH-CAM gained 0.01 eV at +3, 0.01 eV at +2, 0.00 eV at +1, 0.00 eV at 0 and 0.00 eV at −1. At a charge of 0 a carrier has a wide orbital, which in so small a cell gains up to 0.15 eV too much by exchange with itself, so it may be bound that much less.", "The following capture's numbers are only for information, and aren't settled, since its level isn't. At a charge of 0 the defect can capture an electron from the conduction-band bottom, which frees 0.31 eV. The atoms then move, by 0.7 amu^½ Å in mass-weighted distance, and give 0.09 eV to phonons, so the emission peaks at 0.22 eV. Of that relaxation, 0.04 eV is the correction for the cell's size, mostly for the ions' polarisation beyond it. The motion and its forces are only those within the cell. They relax too little within the cell for the phonons' energy to be told from noise, but by a classical estimate the band is 0.16 eV wide at half its height at 300 K. As it came, that energy is 35 meV, for a Huang–Rhys factor of 2.6, which is only for information. The two states' parabolas cross 0.13 eV up, which is the classical barrier to capture without light. Any error in DD-RSH-CAM's gap passes into these energies.", "Not every starting structure settled in the search for a distortion that traps a hole at a charge of −1, so a lower state at a charge of 0 may have been missed.", "The remaining notes are on the crystal's structure and ground state.", "In r²SCAN, a gap as narrow as this crystal's is often half the real one, or less."]}, "run_times": {"this_property": ["Our DFT code, r²SCAN DFPT permittivity and Born charges with their ground state (3 atoms, 6×6×6 k-mesh, 9×9×9 k-mesh for the density and further k-points of its own for the field's response): 15 s on 4 vCPUs (AMD EPYC).", "Our DFT code, RPA@r²SCAN dielectric matrix at one q-point with its ground state (3 atoms, 2×2×2 k-mesh, 571 empty bands, 150 eV screening cutoff): 3 s on 4 vCPUs (AMD EPYC).", "Our DFT code, DD-RSH-CAM single point (3 atoms, 6×6×6 k-mesh): 5 s on 16 vCPUs (AMD EPYC).", "Our DFT code, DD-RSH-CAM's screened stand-in single point with band energies (3 atoms, 6×6×6 k-mesh, bands at 1 k-point): 6 s on 16 vCPUs (AMD EPYC).", "Our DFT code, r²SCAN single point (3 atoms, 5×5×5 k-mesh): 4 s on 4 vCPUs (AMD EPYC).", "Our DFT code, HSE06 single point with band energies (3 atoms, 6×6×6 k-mesh, bands at 1 k-point): 7 s on 16 vCPUs (AMD EPYC).", "Our DFT code, r²SCAN single point with band energies (3 atoms, 7×7×7 k-mesh, bands at 4 k-points): 4 s on 4 vCPUs (AMD EPYC).", "Our DFT code, r²SCAN DFPT Γ-point phonons, permittivity and Born charges with their ground state (3 atoms, 6×6×6 k-mesh, 9×9×9 k-mesh for the density and further k-points of its own for the field's response): 16 s on 4 vCPUs (AMD EPYC).", "pydefect, finite-size charge corrections, 24 runs: 1 to 3 s each on 4 vCPUs (AMD EPYC), summing to 58 s.", "Its runs, timed or not, include those on the perfect crystal, and the semilocal search for the defect's structures."]}}